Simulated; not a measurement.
{"formula": "LuNi2B2C", "space_group": "I4/mmm", "property": "sound speeds, the Debye temperature, and rough estimates of the thermal conductivity", "method": {"name": "Christoffel's equation for sound, starting from the crystal as relaxed in LDA", "program": "dft", "run_in": "LDA", "by_quantity": ["Debye temperature, longitudinal speed of sound, transverse speed of sound: LDA, from the elastic constants"], "in_general": "The elastic constants, from strained cells in the ground state's own method, give the speeds and the Debye temperature. Cahill's model gives the conductivity of a glass, and Slack's formula a rough one for the crystal, with no scattering calculated and the anharmonicity guessed from Poisson's ratio. In our test on 51 measured crystals, with r²SCAN's elastic constants, Slack's was typically off by a factor of 2.6, either way. The ground state's own program gives the stresses. Our own scripts fit the elastic constants to them, and apply the published formulas."}, "structure": {"cell": {"a": 3.395, "c": 10.367}, "sites": [["Lu", "2a", 0, 0, 0], ["Ni", "4d", 0, 0.5, 0.25], ["B", "4e", 0, 0, 0.3574], ["C", "2b", 0, 0, 0.5]], "relaxed_in": "LDA", "starting_structure": "a calculated one from the Materials Project"}, "values": {"longitudinal_sound_speed_of_a_polycrystal_in_km/s": 6.07, "shear_sound_speed_of_a_polycrystal_in_km/s": 3.02, "Debye_mean_of_the_sound_speeds_in_km/s": 3.33, "highest_sound_speed_in_any_direction_in_km/s": 6.8, "lowest_sound_speed_in_any_direction_in_km/s": 2.61, "acoustic_impedance_of_a_polycrystal_in_MRayl": 55.0, "Debye_temperature_from_the_elastic_constants_in_K": 462, "least_lattice_thermal_conductivity_at_300_K_by_Cahill's_model_in_W/(m_K)": 1.21, "lattice_thermal_conductivity_at_300_K_by_Slack's_formula_in_W/(m_K)": null}, "notes_on_the_results": {"notes": ["Sound, from the elastic constants by the DFT code's LDA: in a polycrystal 6.07 km/s lengthwise and 3.02 in shear, from a bulk modulus of 223 GPa, a shear modulus of 82.7 GPa and a density of 9.06 g/cm³. Its acoustic impedance is 55.0 MRayl.", "The three waves' speeds in km/s are 5.92, 4.26 and 2.61 along a; 6.19, 2.61 and 2.61 along c. Over all directions they range from 2.61 to 6.80.", "Debye temperature: 462 K, from a mean speed of 3.33 km/s, which is over the single crystal's directions and weights the slowest waves most.", "Cahill's model gives 1.21 W/(m K) at 300 K for the conductivity that its lattice would have as a glass, which is roughly the least that it could have.", "In LDA it is a metal, whose electrons carry and scatter heat, so Slack's estimate is left out."]}, "run_times": {"this_calculation": ["LDA relaxation in a fixed cell for the elastic constants, 4 runs (6 atoms, 20×20×20 k-mesh): from 38 s to 88 s (both of those: 5 steps) on 16 vCPUs, summing to 4.3 min."]}}